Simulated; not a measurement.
{"series": "Loss of X from ZrCl3X as a radical, in the gas", "what_changes": "the ligand X", "about": "These values are gathered from the members' own records, and the series may have further members that aren't given here. A pair of members is compared in the methods that have both. The methods disagree on it if two put it in opposite orders, each by more than any stated margin, and it's otherwise too close to tell if one is within that margin. Signs are counted likewise. A percentage is null where the mean size is within the margin. Agreement between methods doesn't show that they're right.", "quantities": [{"quantity": "the reaction's enthalpy at 298 K, in kJ/mol", "methods_and_checks": ["Single points, in Gaussian bases, on PBE0-D3(BJ) structures, with shared vibrational and spin–orbit terms. CCSD(T) is in a triple-zeta basis, with MP2's correction to quadruple zeta. A member may never have been made. The check that follows covers only the members that are marked as within it. On 30 measured transition metals' bond enthalpies (nearly all to F, Cl or methyl, and none of them to Zr or Hf), ωB97M-V is off by a mean of 18 kJ/mol (4.8%), and passes the marks that were set beforehand."], "members": [{"member": "ZrCpCl3 (X = Cp)", "ωB97M-V": 413.9, "PBE0-D3(BJ)": 408.2, "r²SCAN-D4": 395.2, "ωB97M(2)": 425.6, "CCSD(T)": 421.1}, {"member": "Zr(allyl)Cl3 (X = allyl, allyl)", "note": "The DFT code warned of allyl in CCSD(T) (reference not lowest), so that method's value is less sure.", "ωB97M-V": 265.4, "PBE0-D3(BJ)": 260.5, "r²SCAN-D4": 250.6, "ωB97M(2)": 270.2, "CCSD(T)": 266.9}, {"member": "ZrHCl3 (X = H)", "ωB97M-V": 288.3, "PBE0-D3(BJ)": 277.1, "r²SCAN-D4": 282.4, "ωB97M(2)": 284.9, "CCSD(T)": 289.8}, {"member": "ZrMeCl3 (X = Me)", "ωB97M-V": 293.9, "PBE0-D3(BJ)": 289.0, "r²SCAN-D4": 279.6, "ωB97M(2)": 293.4, "CCSD(T)": 291.5}, {"member": "ZrEtCl3 (X = Et)", "ωB97M-V": 272.7, "PBE0-D3(BJ)": 267.7, "r²SCAN-D4": 257.8, "ωB97M(2)": 275.1, "CCSD(T)": 275.6}, {"member": "Zr(nPr)Cl3 (X = nPr, propyl)", "ωB97M-V": 278.7, "PBE0-D3(BJ)": 272.4, "r²SCAN-D4": 262.8, "ωB97M(2)": 281.4, "CCSD(T)": 281.3}, {"member": "Zr(iPr)Cl3 (X = iPr, isopropyl)", "ωB97M-V": 258.4, "PBE0-D3(BJ)": 252.5, "r²SCAN-D4": 242.6, "ωB97M(2)": 263.1, "CCSD(T)": 265.5}, {"member": "Zr(nBu)Cl3 (X = nBu, butyl)", "ωB97M-V": 281.2, "PBE0-D3(BJ)": 275.1, "r²SCAN-D4": 265.1, "ωB97M(2)": 284.1, "CCSD(T)": 284.1}, {"member": "Zr(iBu)Cl3 (X = iBu, isobutyl)", "ωB97M-V": 283.6, "PBE0-D3(BJ)": 277.2, "r²SCAN-D4": 267.2, "ωB97M(2)": 286.4, "CCSD(T)": 286.5}, {"member": "Zr(tBu)Cl3 (X = tBu, tert-butyl)", "ωB97M-V": 252.1, "PBE0-D3(BJ)": 244.3, "r²SCAN-D4": 234.6, "ωB97M(2)": 258.5, "CCSD(T)": 261.7}, {"member": "Zr(CH2tBu)Cl3 (X = CH2tBu, neopentyl)", "ωB97M-V": 281.6, "PBE0-D3(BJ)": 275.7, "r²SCAN-D4": 264.8, "ωB97M(2)": 283.5, "CCSD(T)": 284.1}, {"member": "Zr(CH2SiMe3)Cl3 (X = CH2SiMe3, trimethylsilylmethyl)", "ωB97M-V": 308.0, "PBE0-D3(BJ)": 305.0, "r²SCAN-D4": 293.6, "ωB97M(2)": 310.2, "CCSD(T)": 309.9}, {"member": "Zr(CH2Ph)Cl3 (X = CH2Ph, benzyl)", "ωB97M-V": 261.1, "PBE0-D3(BJ)": 254.8, "r²SCAN-D4": 245.5, "ωB97M(2)": 268.2, "CCSD(T)": 266.7}, {"member": "Zr(CF3)Cl3 (X = CF3, trifluoromethyl)", "ωB97M-V": 271.6, "PBE0-D3(BJ)": 255.3, "r²SCAN-D4": 255.5, "ωB97M(2)": 267.7, "CCSD(T)": 267.7}, {"member": "Zr(vinyl)Cl3 (X = vinyl, vinyl)", "ωB97M-V": 329.5, "PBE0-D3(BJ)": 321.6, "r²SCAN-D4": 313.5, "ωB97M(2)": 332.3, "CCSD(T)": 329.4}, {"member": "ZrPhCl3 (X = Ph)", "ωB97M-V": 331.2, "PBE0-D3(BJ)": 325.9, "r²SCAN-D4": 314.9, "ωB97M(2)": 336.7, "CCSD(T)": 335.8}, {"member": "Zr(SiH3)Cl3 (X = SiH3, silyl)", "ωB97M-V": 227.5, "PBE0-D3(BJ)": 225.8, "r²SCAN-D4": 217.5, "ωB97M(2)": 227.1, "CCSD(T)": 229.0}, {"member": "Zr(SiMe3)Cl3 (X = SiMe3, trimethylsilyl)", "ωB97M-V": 233.2, "PBE0-D3(BJ)": 227.5, "r²SCAN-D4": 217.4, "ωB97M(2)": 232.4, "CCSD(T)": 235.8}, {"member": "Zr(SiCl3)Cl3 (X = SiCl3, trichlorosilyl)", "ωB97M-V": 235.6, "PBE0-D3(BJ)": 232.5, "r²SCAN-D4": 221.9, "ωB97M(2)": 237.5, "CCSD(T)": 239.2}, {"member": "Zr(GeH3)Cl3 (X = GeH3, germyl)", "ωB97M-V": 218.1, "PBE0-D3(BJ)": 223.9, "r²SCAN-D4": 219.8, "ωB97M(2)": 225.8, "CCSD(T)": 230.0}, {"member": "ZrFCl3 (X = F)", "ωB97M-V": 629.7, "PBE0-D3(BJ)": 619.1, "r²SCAN-D4": 634.6, "ωB97M(2)": 628.4, "CCSD(T)": 627.3}, {"member": "ZrCl4 (X = Cl)", "ωB97M-V": 473.1, "PBE0-D3(BJ)": 473.3, "r²SCAN-D4": 481.3, "ωB97M(2)": 473.0, "CCSD(T)": 469.7}, {"member": "ZrCl3Br (X = Br)", "ωB97M-V": 395.3, "PBE0-D3(BJ)": 406.6, "r²SCAN-D4": 414.9, "ωB97M(2)": 407.8, "CCSD(T)": 407.3}, {"member": "ZrCl3I (X = I)", "ωB97M-V": 310.6, "PBE0-D3(BJ)": 326.7, "r²SCAN-D4": 330.1, "ωB97M(2)": 328.2, "CCSD(T)": 327.9}, {"member": "ZrCl3(NCO) (X = NCO, isocyanato)", "ωB97M-V": 480.9, "PBE0-D3(BJ)": 483.4, "r²SCAN-D4": 481.0, "ωB97M(2)": 488.6, "CCSD(T)": 484.6}, {"member": "ZrCl3(NH2) (X = NH2, amido)", "ωB97M-V": 414.5, "PBE0-D3(BJ)": 407.2, "r²SCAN-D4": 403.1, "ωB97M(2)": 416.4, "CCSD(T)": 412.9}, {"member": "ZrCl3(NHMe) (X = NHMe, methylamido)", "ωB97M-V": 389.6, "PBE0-D3(BJ)": 383.1, "r²SCAN-D4": 377.5, "ωB97M(2)": 395.9, "CCSD(T)": 395.7}, {"member": "ZrCl3(NHEt) (X = NHEt, ethylamido)", "ωB97M-V": 392.6, "PBE0-D3(BJ)": 386.1, "r²SCAN-D4": 380.4, "ωB97M(2)": 399.6, "CCSD(T)": 400.2}, {"member": "ZrCl3(NHiPr) (X = NHiPr, isopropylamido)", "ωB97M-V": 399.6, "PBE0-D3(BJ)": 393.1, "r²SCAN-D4": 387.2, "ωB97M(2)": 406.8, "CCSD(T)": 407.0}, {"member": "ZrCl3(NHtBu) (X = NHtBu, tert-butylamido)", "ωB97M-V": 402.5, "PBE0-D3(BJ)": 395.7, "r²SCAN-D4": 388.6, "ωB97M(2)": 409.4, "CCSD(T)": 409.6}, {"member": "ZrCl3(NMe2) (X = NMe2, dimethylamido)", "ωB97M-V": 372.1, "PBE0-D3(BJ)": 366.2, "r²SCAN-D4": 359.5, "ωB97M(2)": 382.0, "CCSD(T)": 383.4}, {"member": "ZrCl3(NEtMe) (X = NEtMe, ethylmethylamido)", "ωB97M-V": 373.0, "PBE0-D3(BJ)": 367.1, "r²SCAN-D4": 359.7, "ωB97M(2)": 383.4, "CCSD(T)": 385.5}, {"member": "ZrCl3(NEt2) (X = NEt2, diethylamido)", "ωB97M-V": 371.6, "PBE0-D3(BJ)": 365.8, "r²SCAN-D4": 357.9, "ωB97M(2)": 382.5, "CCSD(T)": 385.3}, {"member": "ZrCl3(NiPr2) (X = NiPr2, diisopropylamido)", "ωB97M-V": 381.2, "PBE0-D3(BJ)": 374.4, "r²SCAN-D4": 364.1, "ωB97M(2)": 391.2, "CCSD(T)": 392.8}, {"member": "ZrCl3(NC4H8) (X = NC4H8, pyrrolidino)", "ωB97M-V": 366.1, "PBE0-D3(BJ)": 359.6, "r²SCAN-D4": 351.6, "ωB97M(2)": 377.0, "CCSD(T)": 378.7}, {"member": "ZrCl3(NSi2H6) (X = NSi2H6, disilylamido)", "ωB97M-V": 448.1, "PBE0-D3(BJ)": 441.6, "r²SCAN-D4": 432.4, "ωB97M(2)": 458.1, "CCSD(T)": 459.4}, {"member": "ZrCl3(hmds) (X = hmds, bis(trimethylsilyl)amido)", "ωB97M-V": 450.3, "PBE0-D3(BJ)": 444.1, "r²SCAN-D4": 430.6, "ωB97M(2)": 458.6, "CCSD(T)": 460.4}, {"member": "ZrCl3(OMe) (X = OMe, methoxo)", "ωB97M-V": 478.2, "PBE0-D3(BJ)": 466.5, "r²SCAN-D4": 466.5, "ωB97M(2)": 487.5, "CCSD(T)": 490.5}, {"member": "ZrCl3(OEt) (X = OEt, ethoxo)", "ωB97M-V": 480.6, "PBE0-D3(BJ)": 468.9, "r²SCAN-D4": 468.6, "ωB97M(2)": 491.1, "CCSD(T)": 495.2}, {"member": "ZrCl3(OiPr) (X = OiPr, isopropoxo)", "ωB97M-V": 491.3, "PBE0-D3(BJ)": 480.0, "r²SCAN-D4": 478.9, "ωB97M(2)": 501.1, "CCSD(T)": 504.2}, {"member": "ZrCl3(OtBu) (X = OtBu, tert-butoxo)", "ωB97M-V": 495.8, "PBE0-D3(BJ)": 484.4, "r²SCAN-D4": 483.0, "ωB97M(2)": 506.1, "CCSD(T)": 509.2}, {"member": "ZrCl3(OCH2CF3) (X = OCH2CF3, 2,2,2-trifluoroethoxo)", "ωB97M-V": 479.1, "PBE0-D3(BJ)": 466.7, "r²SCAN-D4": 466.8, "ωB97M(2)": 487.3, "CCSD(T)": 491.5}, {"member": "ZrCl3(OPh) (X = OPh, phenoxo)", "ωB97M-V": 407.4, "PBE0-D3(BJ)": 401.1, "r²SCAN-D4": 397.5, "ωB97M(2)": 415.7, "CCSD(T)": 414.9}, {"member": "ZrCl3(OSiH3) (X = OSiH3, siloxo)", "ωB97M-V": 546.9, "PBE0-D3(BJ)": 535.8, "r²SCAN-D4": 534.9, "ωB97M(2)": 555.6, "CCSD(T)": 558.6}, {"member": "ZrCl3(OSiMe3) (X = OSiMe3, trimethylsiloxo)", "ωB97M-V": 556.4, "PBE0-D3(BJ)": 545.9, "r²SCAN-D4": 543.2, "ωB97M(2)": 565.3, "CCSD(T)": 568.4}, {"member": "ZrCl3(SH) (X = SH, sulfanyl)", "ωB97M-V": 356.2, "PBE0-D3(BJ)": 359.4, "r²SCAN-D4": 361.6, "ωB97M(2)": 359.8, "CCSD(T)": 357.3}, {"member": "ZrCl3(SMe) (X = SMe, methanethiolato)", "ωB97M-V": 340.4, "PBE0-D3(BJ)": 342.1, "r²SCAN-D4": 343.7, "ωB97M(2)": 346.4, "CCSD(T)": 345.8}, {"member": "ZrCl3(StBu) (X = StBu, tert-butanethiolato)", "ωB97M-V": 346.6, "PBE0-D3(BJ)": 350.0, "r²SCAN-D4": 350.4, "ωB97M(2)": 352.8, "CCSD(T)": 353.1}, {"member": "ZrCl3(O2CH) (X = O2CH, formato)", "note": "CCSD(T) is unsure for O2CH, whose T1 diagnostic is 0.050. The DFT code warned of O2CH in CCSD(T) (other roots, reference not lowest), so that method's value is less sure.", "ωB97M-V": 510.8, "PBE0-D3(BJ)": 484.5, "r²SCAN-D4": 473.4, "ωB97M(2)": 511.7, "CCSD(T)": 517.1}, {"member": "ZrCl3(OAc) (X = OAc, acetato)", "note": "The DFT code warned of OAc in CCSD(T) (other roots, reference not lowest), so that method's value is less sure.", "ωB97M-V": 519.7, "PBE0-D3(BJ)": 494.7, "r²SCAN-D4": 485.9, "ωB97M(2)": 518.3, "CCSD(T)": 521.6}, {"member": "ZrCl3(acac) (X = acac, acetylacetonato)", "ωB97M-V": 497.3, "PBE0-D3(BJ)": 489.9, "r²SCAN-D4": 493.9, "ωB97M(2)": 502.3, "CCSD(T)": 499.6}, {"member": "ZrCl3(hfac) (X = hfac, hexafluoroacetylacetonato)", "ωB97M-V": 489.0, "PBE0-D3(BJ)": 484.0, "r²SCAN-D4": 488.6, "ωB97M(2)": 494.7, "CCSD(T)": 493.1}, {"member": "ZrCl3(Me-amd) (X = Me-amd, N,N'-dimethylacetamidinato)", "note": "The DFT code warned of Me-amd in CCSD(T) (reference not lowest), so that method's value is less sure.", "ωB97M-V": 456.3, "PBE0-D3(BJ)": 446.6, "r²SCAN-D4": 437.8, "ωB97M(2)": 466.3, "CCSD(T)": 465.1}, {"member": "ZrCl3(iPr-amd) (X = iPr-amd, N,N'-diisopropylacetamidinato)", "ωB97M-V": 464.7, "PBE0-D3(BJ)": 454.9, "r²SCAN-D4": 442.1, "ωB97M(2)": 472.8, "CCSD(T)": 473.2}, {"member": "ZrCl3(dmae) (X = dmae, 2-dimethylaminoethoxo)", "ωB97M-V": 543.6, "PBE0-D3(BJ)": 515.1, "r²SCAN-D4": 502.2, "ωB97M(2)": 554.2, "CCSD(T)": 563.0}, {"member": "ZrCl3(dmp) (X = dmp, 3-dimethylaminopropyl)", "ωB97M-V": 367.6, "PBE0-D3(BJ)": 354.4, "r²SCAN-D4": 342.5, "ωB97M(2)": 373.8, "CCSD(T)": 375.9}], "agreement": {"margin": 4.0, "all methods": {"on_each_member's_sign": {"agree": 56, "disagree": 0}, "on_each_pair's_order": {"agree": 1451, "disagree": 30, "too_close_to_tell": 59}}, "PBE0-D3(BJ) against ωB97M-V": {"on_each_member's_sign": {"agree": 56, "disagree": 0}, "on_each_pair's_order": {"agree": 1481, "disagree": 10, "too_close_to_tell": 49}, "mean_difference": -6.68, "mean_absolute_difference_as_percent_of_the_mean_size": 2.2, "mean_absolute_difference_in_changes_between_members_as_percent_of_their_mean_size": 6.4}, "r²SCAN-D4 against ωB97M-V": {"on_each_member's_sign": {"agree": 56, "disagree": 0}, "on_each_pair's_order": {"agree": 1471, "disagree": 21, "too_close_to_tell": 48}, "mean_difference": -11.9, "mean_absolute_difference_as_percent_of_the_mean_size": 3.7, "mean_absolute_difference_in_changes_between_members_as_percent_of_their_mean_size": 9.7}, "ωB97M(2) against ωB97M-V": {"on_each_member's_sign": {"agree": 56, "disagree": 0}, "on_each_pair's_order": {"agree": 1497, "disagree": 0, "too_close_to_tell": 43}, "mean_difference": 5.88, "mean_absolute_difference_as_percent_of_the_mean_size": 1.6, "mean_absolute_difference_in_changes_between_members_as_percent_of_their_mean_size": 4.3}, "CCSD(T) against ωB97M-V": {"on_each_member's_sign": {"agree": 56, "disagree": 0}, "on_each_pair's_order": {"agree": 1491, "disagree": 1, "too_close_to_tell": 48}, "mean_difference": 6.65, "mean_absolute_difference_as_percent_of_the_mean_size": 1.9, "mean_absolute_difference_in_changes_between_members_as_percent_of_their_mean_size": 5.3}}}, {"quantity": "the length of the bond that breaks, in Å", "methods_and_checks": ["Relaxed in PBE0-D3(BJ), in the DFT code. On 33 measured gas-phase bond lengths, PBE0-D3(BJ) is off by a mean of 0.009 Å (0.5%), and passes the marks that were set beforehand."], "members": [{"member": "ZrHCl3 (X = H)", "PBE0-D3(BJ)": 1.824}, {"member": "ZrMeCl3 (X = Me)", "PBE0-D3(BJ)": 2.174}, {"member": "ZrEtCl3 (X = Et)", "PBE0-D3(BJ)": 2.172}, {"member": "Zr(nPr)Cl3 (X = nPr, propyl)", "PBE0-D3(BJ)": 2.159}, {"member": "Zr(iPr)Cl3 (X = iPr, isopropyl)", "PBE0-D3(BJ)": 2.175}, {"member": "Zr(nBu)Cl3 (X = nBu, butyl)", "PBE0-D3(BJ)": 2.159}, {"member": "Zr(iBu)Cl3 (X = iBu, isobutyl)", "PBE0-D3(BJ)": 2.16}, {"member": "Zr(tBu)Cl3 (X = tBu, tert-butyl)", "PBE0-D3(BJ)": 2.179}, {"member": "Zr(CH2tBu)Cl3 (X = CH2tBu, neopentyl)", "PBE0-D3(BJ)": 2.176}, {"member": "Zr(CH2SiMe3)Cl3 (X = CH2SiMe3, trimethylsilylmethyl)", "PBE0-D3(BJ)": 2.15}, {"member": "Zr(CH2Ph)Cl3 (X = CH2Ph, benzyl)", "PBE0-D3(BJ)": 2.24}, {"member": "Zr(CF3)Cl3 (X = CF3, trifluoromethyl)", "PBE0-D3(BJ)": 2.289}, {"member": "Zr(vinyl)Cl3 (X = vinyl, vinyl)", "PBE0-D3(BJ)": 2.143}, {"member": "ZrPhCl3 (X = Ph)", "PBE0-D3(BJ)": 2.168}, {"member": "Zr(SiH3)Cl3 (X = SiH3, silyl)", "PBE0-D3(BJ)": 2.726}, {"member": "Zr(SiMe3)Cl3 (X = SiMe3, trimethylsilyl)", "PBE0-D3(BJ)": 2.72}, {"member": "Zr(SiCl3)Cl3 (X = SiCl3, trichlorosilyl)", "PBE0-D3(BJ)": 2.727}, {"member": "Zr(GeH3)Cl3 (X = GeH3, germyl)", "PBE0-D3(BJ)": 2.737}, {"member": "ZrFCl3 (X = F)", "PBE0-D3(BJ)": 1.873}, {"member": "ZrCl4 (X = Cl)", "PBE0-D3(BJ)": 2.316}, {"member": "ZrCl3Br (X = Br)", "PBE0-D3(BJ)": 2.466}, {"member": "ZrCl3I (X = I)", "PBE0-D3(BJ)": 2.686}, {"member": "ZrCl3(NCO) (X = NCO, isocyanato)", "PBE0-D3(BJ)": 2.001}, {"member": "ZrCl3(NH2) (X = NH2, amido)", "PBE0-D3(BJ)": 1.989}, {"member": "ZrCl3(NHMe) (X = NHMe, methylamido)", "PBE0-D3(BJ)": 1.978}, {"member": "ZrCl3(NHEt) (X = NHEt, ethylamido)", "PBE0-D3(BJ)": 1.974}, {"member": "ZrCl3(NHiPr) (X = NHiPr, isopropylamido)", "PBE0-D3(BJ)": 1.972}, {"member": "ZrCl3(NHtBu) (X = NHtBu, tert-butylamido)", "PBE0-D3(BJ)": 1.98}, {"member": "ZrCl3(NMe2) (X = NMe2, dimethylamido)", "PBE0-D3(BJ)": 1.973}, {"member": "ZrCl3(NEtMe) (X = NEtMe, ethylmethylamido)", "PBE0-D3(BJ)": 1.969}, {"member": "ZrCl3(NEt2) (X = NEt2, diethylamido)", "PBE0-D3(BJ)": 1.967}, {"member": "ZrCl3(NiPr2) (X = NiPr2, diisopropylamido)", "PBE0-D3(BJ)": 1.967}, {"member": "ZrCl3(NC4H8) (X = NC4H8, pyrrolidino)", "PBE0-D3(BJ)": 1.968}, {"member": "ZrCl3(NSi2H6) (X = NSi2H6, disilylamido)", "PBE0-D3(BJ)": 2.004}, {"member": "ZrCl3(hmds) (X = hmds, bis(trimethylsilyl)amido)", "PBE0-D3(BJ)": 1.989}, {"member": "ZrCl3(OMe) (X = OMe, methoxo)", "PBE0-D3(BJ)": 1.863}, {"member": "ZrCl3(OEt) (X = OEt, ethoxo)", "PBE0-D3(BJ)": 1.861}, {"member": "ZrCl3(OiPr) (X = OiPr, isopropoxo)", "PBE0-D3(BJ)": 1.859}, {"member": "ZrCl3(OtBu) (X = OtBu, tert-butoxo)", "PBE0-D3(BJ)": 1.856}, {"member": "ZrCl3(OCH2CF3) (X = OCH2CF3, 2,2,2-trifluoroethoxo)", "PBE0-D3(BJ)": 1.883}, {"member": "ZrCl3(OPh) (X = OPh, phenoxo)", "PBE0-D3(BJ)": 1.881}, {"member": "ZrCl3(OSiH3) (X = OSiH3, siloxo)", "PBE0-D3(BJ)": 1.89}, {"member": "ZrCl3(OSiMe3) (X = OSiMe3, trimethylsiloxo)", "PBE0-D3(BJ)": 1.872}, {"member": "ZrCl3(SH) (X = SH, sulfanyl)", "PBE0-D3(BJ)": 2.412}, {"member": "ZrCl3(SMe) (X = SMe, methanethiolato)", "PBE0-D3(BJ)": 2.38}, {"member": "ZrCl3(StBu) (X = StBu, tert-butanethiolato)", "PBE0-D3(BJ)": 2.387}]}]}